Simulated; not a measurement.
{"formula": "Cs2HfMo3O12", "space_group": "C2/c", "property": "effective masses", "method": {"name": "r²SCAN without spin–orbit coupling or phonons, as the bare bands' conductivity masses, averaged over each edge's carriers at 300 K", "program": "The DFT code and BoltzTraP2 26.3.1", "known_error": "We have no test on bands as narrow as its holes', whose masses depend strongly on the functional, and whose real carriers often hop as small polarons, while in our tests the electrons' masses of 12 semiconductors were 8% off HSE06's."}, "notes": ["A carrier's mass is the harmonic mean over directions.", "The distance to the next band is the least at one k-point, among the states within 0.1 eV of the edge.", "Values are capped at 50 mₑ. A heavier mass is only rough, and the interpolation's noise can make it far too light.", "Coordinates of k are in the reciprocal axes of the conventional cell.", "The remaining notes are on the crystal's structure and ground state.", "In a wide-gap oxide of Ti, V, Nb, Ta, Mo or W, the gap in r²SCAN is typically 0 to 15% below the measured edge of absorption, by our tests."], "values": {"electron_mass_mₑ": 2.3, "electron_masses_by_direction_mₑ": {"along c": 0.91, "along b": 5.4, "normal to the bc plane": "over 50"}, "electron_density_of_states_mass_mₑ": 4.3, "effective_density_of_conduction_states_at_300_K_per_cm3": 2.3e+20, "conduction_bottom_at": "zone-boundary point k = (1, 0, 0)", "distance_to_the_next_conduction_band_eV": 0.01, "hole_mass_mₑ": 11, "hole_masses_by_direction_mₑ": {"along b": 5.8, "along c": 12, "normal to the bc plane": "over 50"}, "hole_density_of_states_mass_mₑ": 13, "effective_density_of_valence_states_at_300_K_per_cm3": 1.2e+21, "valence_top_at": "zone-boundary point k = (0.5, 0.5, −0.5)", "distance_to_the_next_valence_band_eV": 0.0}, "structure": {"cell": {"a": 19.428, "b": 6.987, "c": 10.799, "beta": 105.46}, "sites": [["Cs", "8f", 0.1665, 0.4666, 0.065], ["Hf", "4a", 0, 0, 0], ["Mo", "4e", 0, 0.613, 0.25], ["Mo", "8f", 0.1306, 0.096, 0.3201], ["O", "8f", 0.0104, 0.2407, 0.8928], ["O", "8f", 0.0741, 0.4689, 0.2693], ["O", "8f", 0.0766, 0.1392, 0.4319], ["O", "8f", 0.0806, 0.0986, 0.1515], ["O", "8f", 0.1657, 0.1306, 0.8532], ["O", "8f", 0.2032, 0.2474, 0.3469]], "relaxed_in": "r²SCAN", "starting_structure": "a calculated one from the Open Quantum Materials Database"}, "ground_state": {"method": "r²SCAN", "program": "dft", "energy_above_hull_meV_per_atom": 0, "magnetic_order": "none"}, "notes_on_the_results": {"notes": ["Electrons, whose edge lies at the zone-boundary point k = (1, 0, 0): 0.91 mₑ along c, 5.43 along b and 100 normal to the bc plane, with a harmonic mean of 2.33. Their density-of-states mass, with all bands and valleys, is 4.34 mₑ. At the edge's own wavevector, the next band lies 0.04 eV higher. Among the states within 0.1 eV of the edge, that vertical distance falls to about 0.01 eV.", "Holes, whose edge lies at the zone-boundary point k = (0.5, 0.5, −0.5): 5.75 mₑ along b, 12.4 along c and 78 normal to the bc plane, with a harmonic mean of 11.2. Their density-of-states mass, with all bands and valleys, is 12.8 mₑ. At the edge's own wavevector, the next band lies 0.01 eV lower. Among the states within 0.1 eV of the edge, that vertical distance falls to zero."]}, "run_times": {"this_property": ["r²SCAN single point with band energies, 5 runs (36 atoms, 16 k-points): from 17 s (bands at 31 k-points) to 2.2 min (bands at 320 k-points) on 16 vCPUs (AMD EPYC), summing to 5.3 min.", "BoltzTraP2, band interpolation and Boltzmann transport (36 atoms, 20 bands, 307 irreducible k-points): 9 s on 4 vCPUs (AMD EPYC).", "Together these used 85 vCPU-minutes."]}}